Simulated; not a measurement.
{"formula": "C2H6N2O", "space_group": "P2_1/c", "property": "relaxed structure and formation energy", "method": {"name": "r²SCAN+rVV10", "program": "dft", "known_error": "On molecular and organic crystals with hydrogen in our tests, none with a Hubbard U, it put 14 formation energies 0.1 eV per atom below their measured enthalpies, and made volumes 5% too small, on average. Its competing phases and elements may have used any of our builds. Put on one zero, their energies agreed within 0.13 meV per atom in nine of ten, but about one magnetic run in fifty ended in another state."}, "notes": ["DFT took every step of the relaxation. No distortion of lower symmetry was looked for, except any that an order of spins or orbitals brings, so the crystal may be unstable against one.", "The hull is built from a list of measured and predicted phases of these elements, in the same method. Most of those were relaxed by a learned potential and then loosely by DFT, which in a few left the potential's cell as it was.", "The formation energy leaves out zero-point energy, which matters with so much hydrogen, and in our tests those of compounds rich in N–H bonds lay 0.06 to 0.19 eV per atom below their measured enthalpies.", "The cohesive energy is relative to free atoms, and not to free molecules.", "An organic compound can lie far above the hull and still keep, since its bonds change only over high barriers.", "The groups are judged by their atoms' distances, and leave out bonds to metals.", "A label such as C1 counts that element's sites, in the structure's order.", "The formation energy is relative to graphite, H₂ molecules, O₂ molecules and N₂ molecules.", "Another structure of this formula may hold other molecules, as an isomer does, and then isn't a form of the same compound.", "In a crystal of molecules, the gap in r²SCAN+rVV10 was typically 35 to 45% narrower than by G₀W₀ in our tests."], "caution": "Some of these results are doubtful; see the notes after them.", "values": {"formation_energy_eV_per_atom": -0.434, "energy_above_hull_meV_per_atom": 64, "cohesive_energy_eV_per_atom": 4.24, "band_gap_eV": 5.55, "gap_is_direct": false, "least_direct_gap_eV": 5.66, "density_g_per_cm3": 1.46, "volume_Å3_per_atom": 7.65, "magnetic_order": "none", "covalent_groups_of_non_metals_per_formula_unit": {"C2H6N2O": 1}, "dimensions_of_bonding": 0, "is_polar": false, "nearest_neighbours_Å": {"H–N": 1.01, "C–H": 1.09, "C–O": 1.25}, "neighbours": {"C1": "1 O at 1.25 Å and 2 N at 1.35 and 1.36 Å", "C2": "3 H at 1.09 Å and 1 N at 1.44 Å", "H1, H2 and H4": "1 C at 1.09 Å", "H3 and H5": "1 N at 1.01 Å, facing 1 O at 2.02 to 2.03 Å (N–H···O 149 to 166°)", "H6": "1 N at 1.01 Å, facing 1 O at 2.00 Å (N–H···O 147°)", "O": "1 C at 1.25 Å", "N1": "1 H at 1.01 Å and 2 C at 1.35 and 1.44 Å (C–N–C 123°)", "N2": "2 H at 1.01 Å (118° apart) and 1 C at 1.36 Å"}, "lowest_mixture_of_other_formulas": [{"formula": "NH4CH2O2N", "space_group": "Ibam", "share_of_atoms": 0.5, "formation_energy_eV_per_atom": -0.731, "structure_is_from": "the Materials Project"}, {"formula": "NH3", "space_group": "P2_13", "share_of_atoms": 0.364, "formation_energy_eV_per_atom": -0.365, "structure_is_from": "the Materials Project"}, {"formula": "C", "share_of_atoms": 0.136}], "energy_above_that_mixture_meV_per_atom": 64}, "measured": ["The calculation began from the structure of COD 7236167 (Baaklini et al., CrystEngComm, 2016, doi:10.1039/C6CE00652C).", "Measured: volume 8.90 Å³/atom (223 K, diffraction)."], "structure": {"cell": {"a": 4.641, "b": 7.09, "c": 10.23, "beta": 88.78}, "sites": [["C", "4e", 0.1633, -0.0204, 0.1485], ["C", "4e", 0.1998, 0.6679, 0.0447], ["H", "4e", -0.0298, 0.665, 0.068], ["H", "4e", 0.2272, 0.8324, 0.4382], ["H", "4e", 0.2113, 0.2603, 0.7319], ["H", "4e", 0.2972, 0.5407, 0.0847], ["H", "4e", 0.4694, 0.6264, 0.3133], ["H", "4e", 0.5381, 0.6428, 0.59], ["O", "4e", 0.1051, 0.4708, 0.3381], ["N", "4e", 0.3235, 0.6661, 0.6021], ["N", "4e", 0.3134, 0.1364, 0.1803]], "relaxed_in": "r²SCAN+rVV10", "before_relaxation": {"source": "a measured one from the Crystallography Open Database", "space_group": "P2_1/c", "cell": {"a": 4.615, "b": 6.578, "c": 12.9, "beta": 90.42}, "sites": [["C", "4e", 0.1756, 0.0251, 0.1595], ["C", "4e", 0.1887, 0.7109, 0.0603], ["H", "4e", 0.0438, 0.6477, 0.0981], ["H", "4e", 0.1006, 0.7454, 0.4926], ["H", "4e", 0.2336, 0.2299, 0.7389], ["H", "4e", 0.3187, 0.6179, 0.035], ["H", "4e", 0.4901, 0.6844, 0.3102], ["H", "4e", 0.4997, 0.5945, 0.6042], ["O", "4e", 0.0919, 0.5122, 0.3283], ["N", "4e", 0.3249, 0.6151, 0.6074], ["N", "4e", 0.327, 0.183, 0.197]]}}, "notes_on_the_results": {"notes": ["The crystal's relaxation moved far from the starting structure.", "Its volume ends 14% smaller and its cell's c ends 21% shorter than in the measured structure from which it began. The calculation leaves out thermal and zero-point expansion.", "The strongest bonds, judged by their lengths, form separate C₂H₆ON₂ groups, and the shortest contact between those is H–O at 2.00 Å. Between atoms other than H it is O–N at 2.90 Å.", "Started from a learned potential's guess instead, DFT ends with 36 of the 44 atoms over 0.15 Å from the places that are given, by up to 1.58 Å for H, in a cell that is strained by up to 4%. That is 49 meV lower for all 44 atoms together, though on another k-mesh.", "Another structure of this formula, a measured one (COD 7209247) in space group P2_12_12_1, lies 2 meV per atom above the crystal, which counts as a tie, and its volume is about 10% larger.", "No moments survive from a start with parallel spins.", "The band gap is indirect, from the zone-boundary point k = (0.5, 0, 0) to Γ. The least direct gap lies at Γ. Here k is in the reciprocal axes of the conventional cell."]}, "run_times": {"relaxation_and_ground_state": ["The learned potential PET-MAD, first guess at the structure, which DFT may not use (44 atoms): 83 s on 4 vCPUs (AMD EPYC).", "r²SCAN+rVV10 single point, 2 runs (44 atoms, 24 k-points, spin-polarised): 14 to 33 s each on 4 vCPUs (Intel Xeon).", "r²SCAN+rVV10 relaxation, 3 runs (44 atoms): from 17 s (30 k-points, 2 steps) to 1.9 min (24 k-points, 22 steps) on 4 vCPUs, summing to 2.8 min.", "r²SCAN+rVV10 relaxation, 3 runs (44 atoms): from 10 s (24 k-points, 5 steps) to 23 s (30 k-points, 10 steps) on 16 vCPUs, summing to 45 s.", "r²SCAN+rVV10 relaxation (44 atoms, 120 k-points, 2 steps): 3 s on one H100 GPU.", "r²SCAN+rVV10 single point with band energies, 2 runs (44 atoms, 30 k-points): 16 s (bands at 10 k-points) and 19 s (bands at 70 k-points) on 4 vCPUs.", "Together these used 34 vCPU-minutes and 3 s of an H100."]}}